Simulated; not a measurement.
{"step": "In–O + H₂ → In–H + H–O", "site": "one of the stack's own In–O bonds", "place": "0.7 Å into the amorphous InGaZn₄O₇ from interface 2, amorphous InGaZn₄O₇ over amorphous HfO₂", "stack": "amorphous HfO₂ on amorphous InGaZn₄O₇", "series": ["the reactions of one bond (at In18–O263, one of the stack's own In–O bonds) in a stack of amorphous HfO₂ on amorphous InGaZn₄O₇, by the reagent", "the step X–Y + H₂ → X–H + H–Y (X and Y are the bond's own atoms), at the bonds of one interface in a stack of amorphous HfO₂ on amorphous InGaZn₄O₇, at interface 2, amorphous InGaZn₄O₇ over amorphous HfO₂"], "model": "The clean cell has 263 atoms and is 11.0 × 11.0 Å in the plane. It repeats 14 Å of amorphous InGaZn₄O₇ and 12 Å of amorphous HfO₂, with no vacuum. The periodic stack has 14 Å of amorphous InGaZn₄O₇ and 12 Å of amorphous HfO₂, with two abrupt interfaces and no hydrogen. Both glasses were melted and quenched together, with walls to keep their cations from mixing, on the learned potential NEP89, and then annealed on the learned potential PET-MAD, while a restraint kept the layers from polarising along the normal. This one was chosen from 10 that r²SCAN relaxed, by their energies, gaps, built-in fields and odd coordinations. r²SCAN aged it by keeping whichever of 560 local disturbances lowered it, and relaxed its atoms and its period at a fixed area. It is one model of many possible local structures.", "method": "Plane-wave PAW DFT in our DFT code, with waves that fade out about a cutoff of 510 eV and end at 561, the one k-point (¼, ¼, ¼) and 0.01 eV of Gaussian smearing. A model of springs sketched routes for this step, with its possible partners and the sides from which they meet. PET-MAD and another learned potential followed those, and proposed 2 routes. The meta-GGA r²SCAN took a single point at each one's top, and relaxed the ends of each, with all atoms free in a fixed lattice. It ran a climbing-image nudged elastic band of five inner images on 1 of them. That path dipped under an end, so it was run again from the dip. The screened hybrid HSE06 then relaxed that route's ends and band again. The values in the double range-separated hybrid HISS are single points on HSE06's structures. The values in r²SCAN+rVV10 and the GGA RPBE are single points on r²SCAN's structures. The periodic images of each stage's fitted dipole are removed by this study's own model of layered dielectrics. Every functional's start, top and end were solved with a search for lower electronic states. This is one step at one site of one model, and another mechanism can be lower. The energies have no vibrations, tunnelling or temperature.", "known_errors": "Against 10 measured activation energies of H₂'s reaction with dangling bonds and of the H's loss, with zero-point terms, HSE06 was 0.35 eV off on average (16% of their size). That missed our marks, but beat predicting no change between like cases. The others' mean misses were: HISS 0.36 eV (17%), r²SCAN 0.39 eV (18%). At the Si and Ge of a channel, its barriers counted from H₂ in the gas were on average 0.33 eV too low (21%), and its energies to free an H atom 0.48 eV too high (18%). Some of the measured barriers count from H₂ dissolved in the oxide, which could move that first error by 0.1 eV (6%) either way. Those are all in Si, SiGe, SiC or SiO₂, and no other material's, passivant's or step's energy was checked. In 162 cases drawn at random, a wider search from another seed found a top over 0.1 eV lower in r²SCAN for 11, by up to 1.05 eV (65% of its barrier). In 124 cases, VASP's r²SCAN barrier on the same structures differed by 0.01 eV on average (0.9%).", "notes": ["The two paths differ in whether O119–Hf171 and Ga3–O67 change, so some of the functionals' spread may come from that."], "conventions": "The reaction energy is the end's less the start's. Each is this route's own local minimum, with the reactants or the products side by side, and their lowest form can lie well under it. Atoms keep their numbers in the clean stack, but for added ones and the site's own H, which follow those, and z runs across the layers. Each near atom is given in one periodic image, so a bond may cross the cell's edge. An IAO charge is an atom's charge in our DFT code's intrinsic atomic orbitals.", "bonds_in_HSE06": {"broken": ["O119–Hf171", "Hf166–O207", "H264–H265"], "formed": ["In18–H264", "Zn65–H264", "Hf179–O198", "O263–H265"]}, "barrier_eV": {"HSE06": 1.44, "HISS": 1.57, "r²SCAN": 1.45, "r²SCAN+rVV10": 1.45, "RPBE": 1.42}, "reverse_barrier_eV": {"HSE06": 1.44, "HISS": 1.59, "r²SCAN": 1.31, "r²SCAN+rVV10": 1.29, "RPBE": 1.11}, "reaction_energy_eV": {"HSE06": 0.01, "HISS": -0.02, "r²SCAN": 0.14, "r²SCAN+rVV10": 0.16, "RPBE": 0.31}, "eV over the neutral site alone and H₂ in the gas": {"start": {"HSE06": 0.22, "HISS": 0.16, "r²SCAN": 0.11, "r²SCAN+rVV10": -0.02, "RPBE": 0.57}, "top": {"HSE06": 1.66, "HISS": 1.72, "r²SCAN": 1.56, "r²SCAN+rVV10": 1.43, "RPBE": 1.99}, "end": {"HSE06": 0.23, "HISS": 0.14, "r²SCAN": 0.25, "r²SCAN+rVV10": 0.14, "RPBE": 0.88}}, "agreement_of_the_functionals": {"spread_of_the_barrier": "0.15 eV, or 10% of HSE06's barrier", "all_give_the_reaction_energy_one_sign": false}, "paths": {"HSE06": {"distance_along_it_angstrom": [0.0, 2.35, 3.73, 6.66, 8.97, 10.98, 13.01], "uncorrected_energy_eV": [0.0, 0.13, 0.39, 1.44, 0.45, 0.07, 0.02], "lengths_angstrom": {"In18–O263": [2.14, 2.15, 2.16, 2.43, 2.31, 2.45, 2.31], "In18–H264": [5.62, 4.22, 3.12, 2.15, 1.8, 1.85, 1.85], "Zn65–H264": [7.11, 5.58, 4.93, 4.32, 2.4, 1.74, 1.73], "O119–Hf171": [2.7, 2.65, 2.6, 2.97, 2.96, 2.95, 3.01], "Hf166–O207": [2.33, 2.34, 2.35, 2.48, 2.72, 2.66, 2.87], "Hf179–O198": [3.08, 3.11, 3.13, 2.58, 2.68, 2.7, 2.64], "O263–H265": [4.55, 3.11, 2.81, 1.23, 0.97, 0.99, 0.96], "H264–H265": [0.76, 0.75, 0.75, 0.97, 3.04, 3.29, 3.64]}}, "r²SCAN": {"distance_along_it_angstrom": [0.0, 1.45, 3.74, 5.69, 7.51, 9.13, 10.99], "uncorrected_energy_eV": [0.0, 0.1, 0.33, 0.68, 1.45, 1.09, 0.15], "lengths_angstrom": {"Ga3–O67": [2.28, 2.29, 2.25, 2.26, 2.34, 2.5, 2.7], "In18–O263": [2.15, 2.15, 2.16, 2.18, 2.48, 2.42, 2.31], "In18–H264": [5.63, 4.44, 3.32, 2.37, 2.14, 1.77, 1.85], "Zn65–H264": [7.11, 6.12, 5.05, 4.28, 4.3, 2.95, 1.72], "Hf166–O207": [2.32, 2.34, 2.34, 2.35, 2.45, 2.61, 2.84], "Hf179–O198": [3.06, 3.06, 3.11, 3.14, 2.62, 2.72, 2.65], "O263–H265": [4.54, 4.25, 2.84, 2.49, 1.22, 0.97, 0.97], "H264–H265": [0.76, 0.75, 0.75, 0.75, 0.98, 2.32, 3.65]}}}, "hydrogen's_vibrations_in_r²SCAN": {"moving_atoms_with_all_others_held": ["H264", "H265"], "harmonic_modes_per_cm": {"start": [338, 353, 460, 498, 718, 4158], "top": ["784i", 645, 986, 1183, 1495, 1810], "end": [582, 798, 833, 918, 1595, 3574], "H₂ in the gas": [4437]}, "zero_point_energy_to_add_eV": {"barrier": {"H": -0.025, "D": -0.018}, "top_over_H₂_in_the_gas": {"H": 0.1, "D": 0.07}, "reverse_barrier": {"H": -0.135, "D": -0.096}, "reaction_energy": {"H": 0.11, "D": 0.078}}}, "rates": {"about": "Estimates as (kT/h) exp(−barrier/kT), with any zero-point term above, and with no entropy or tunnelling. They are for atoms that already lie as at that end, so the supply of a reactant isn't in them. A barrier under 0.15 eV has none, nor has a path with no top between its ends, or an end that is held or that lies over a dip. The isotope ratio is from the harmonic partition functions of the modes above. An error of 0.1 eV is a factor of 18 at 125 °C, and of 6 at 400 °C.", "forward at 125 °C": {"log10_per_second": {"HSE06": -5.0, "HISS": -6.6, "r²SCAN": -5.1, "r²SCAN+rVV10": -5.1, "RPBE": -4.7}, "spread_in_decades": 1.9, "rate_over_that_with_D_for_every_moving_H": 2.2}, "forward at 400 °C": {"log10_per_second": {"HSE06": 2.6, "HISS": 1.6, "r²SCAN": 2.5, "r²SCAN+rVV10": 2.5, "RPBE": 2.7}, "spread_in_decades": 1.1, "rate_over_that_with_D_for_every_moving_H": 2.0}, "reverse at 125 °C": {"log10_per_second": {"HSE06": -3.6, "HISS": -5.5, "r²SCAN": -2.0, "r²SCAN+rVV10": -1.7, "RPBE": 0.6}, "spread_in_decades": 6.1, "rate_over_that_with_D_for_every_moving_H": 3.6}, "reverse at 400 °C": {"log10_per_second": {"HSE06": 3.4, "HISS": 2.3, "r²SCAN": 4.3, "r²SCAN+rVV10": 4.5, "RPBE": 5.8}, "spread_in_decades": 3.5, "rate_over_that_with_D_for_every_moving_H": 2.4}}, "electrons_in_HSE06": {"gap of amorphous InGaZn₄O₇, eV": 2.47, "start": {"iao_charges": {"H264": -0.04, "H265": 0.03, "In18": 1.07, "O263": -0.84}}, "top": {"iao_charges": {"H264": -0.28, "H265": 0.24, "In18": 1.03, "O263": -0.85}, "localised orbitals over the valence edge of amorphous InGaZn₄O₇": [{"eV": 0.66, "spin": "both", "filling": 1.0, "largest_shares": {"H264": 0.25, "O263": 0.17, "O257": 0.09, "H265": 0.07}}]}, "end": {"iao_charges": {"H264": -0.37, "H265": 0.38, "In18": 0.95, "O263": -0.78}, "localised orbitals over the valence edge of amorphous InGaZn₄O₇": [{"eV": 0.38, "spin": "both", "filling": 1.0, "largest_shares": {"H264": 0.25, "O222": 0.1, "O126": 0.09, "O215": 0.07}}]}}, "ends_in_HSE06": {"start": [{"atom": "H264", "bonds_angstrom": {"H265": 0.756}}, {"atom": "H265", "bonds_angstrom": {"H264": 0.756}}, {"atom": "In18", "bonds_angstrom": {"O126": 2.058, "O197": 2.062, "O257": 2.116, "O263": 2.142, "O252": 2.288}}, {"atom": "O263", "bonds_angstrom": {"Hf151": 2.058, "Hf148": 2.117, "In18": 2.142}, "bond_angles_degrees": [98.0, 113.3, 146.9]}], "end": [{"atom": "H264", "bonds_angstrom": {"Zn65": 1.734, "In18": 1.851}, "bond_angles_degrees": [136.5]}, {"atom": "H265", "bonds_angstrom": {"O263": 0.965}}, {"atom": "In18", "bonds_angstrom": {"H264": 1.851, "O197": 2.099, "O126": 2.11, "O252": 2.214, "O257": 2.271, "O263": 2.31}}, {"atom": "O263", "bonds_angstrom": {"H265": 0.965, "Hf151": 2.253, "Hf148": 2.267, "In18": 2.31}, "bond_angles_degrees": [88.3, 94.0, 98.6, 105.8, 115.0, 153.6]}]}, "near_atoms_in_HSE06_angstrom": {"start": {"H265": [0.41, 3.87, 0.43], "H264": [0.15, 4.44, 0.0], "O263": [-1.2, -0.3, -0.39], "In18": [-0.5, -1.17, 1.45], "O255": [1.05, 1.43, -1.58], "Hf151": [-0.73, 0.81, -2.05], "O126": [-0.68, 0.75, 2.17], "Zn45": [2.67, -0.88, 0.93], "O257": [1.23, -2.18, 0.77], "Zn30": [-2.6, 1.12, 1.31], "O197": [-1.73, -2.69, 0.8], "O211": [-0.21, -0.81, -3.14], "Ga2": [0.81, 1.66, 2.67], "O249": [2.37, 0.91, 1.9], "Hf148": [-2.92, -1.5, -0.64], "O108": [2.28, -2.0, -1.95], "O226": [-3.34, -0.69, 1.38], "O207": [-2.75, -0.1, -2.46], "O260": [-1.35, 2.85, -1.76], "Hf183": [1.36, -3.58, -1.05], "Zn54": [0.65, 3.43, -1.8], "O252": [-1.44, -1.71, 3.46], "O121": [0.39, 3.42, 2.62], "O99": [2.58, 3.4, -0.97], "Zn51": [-2.96, -2.49, 2.38], "Zn57": [-2.59, 3.71, -0.44], "Hf166": [-1.9, -1.65, -3.98], "O120": [-0.33, -4.6, -0.77], "O198": [4.38, -1.71, 1.36], "Hf179": [4.35, -1.26, -1.69], "Zn58": [-1.18, -4.55, 1.0], "O215": [1.47, 1.19, 4.4], "Zn27": [-1.59, 3.7, 2.6], "O222": [1.77, -2.51, 3.81], "Zn65": [1.65, -0.75, 4.62], "O90": [-2.33, 4.87, 1.19], "O119": [-4.92, -4.4, -3.33], "Hf171": [5.46, 3.98, -3.55]}, "top, those over 0.1 Å from the start": {"H265": [0.0, 0.0, 0.0], "H264": [0.84, 0.02, 0.47], "O263": [-1.16, -0.12, -0.39], "In18": [-0.45, -1.24, 1.64], "O255": [1.0, 1.5, -1.65], "Hf151": [-0.78, 0.93, -2.2], "O126": [-0.76, 0.7, 2.35], "Zn45": [2.48, -0.8, 0.85], "O257": [1.22, -2.35, 0.87], "O249": [2.39, 1.0, 1.97], "O108": [2.23, -1.9, -1.78], "O207": [-2.75, 0.0, -2.43], "O260": [-1.35, 2.98, -1.78], "Zn54": [0.63, 3.53, -1.83], "O252": [-1.49, -1.79, 3.5], "O99": [2.47, 3.47, -0.97], "Hf166": [-1.8, -1.64, -4.04], "O198": [4.35, -1.6, 1.01], "Hf179": [4.34, -1.22, -1.54], "O119": [-4.9, -4.19, -3.33]}, "end, those over 0.1 Å from the start": {"H265": [-0.1, -1.06, -0.74], "H264": [1.01, -0.7, 2.71], "O263": [-0.83, -0.49, -0.5], "In18": [-0.5, -1.09, 1.71], "Hf151": [-0.72, 0.94, -2.23], "O126": [-0.82, 0.97, 2.01], "Zn45": [2.54, -0.78, 0.94], "Zn30": [-2.7, 1.31, 1.39], "O197": [-1.72, -2.58, 0.87], "O211": [-0.15, -0.74, -3.19], "Ga2": [0.73, 1.77, 2.58], "O249": [2.35, 1.09, 1.83], "O108": [2.25, -1.9, -1.85], "O226": [-3.28, -0.56, 1.32], "O207": [-2.69, 0.15, -2.17], "O260": [-1.35, 2.96, -1.75], "Zn54": [0.62, 3.55, -1.8], "O252": [-1.56, -1.7, 3.56], "O121": [0.35, 3.54, 2.54], "O99": [2.47, 3.52, -0.97], "Zn57": [-2.56, 3.83, -0.42], "Hf166": [-1.71, -1.72, -4.11], "O198": [4.37, -1.6, 1.06], "Hf179": [4.35, -1.21, -1.56], "O215": [1.39, 1.31, 4.32], "O222": [1.78, -2.63, 3.88], "Zn65": [1.45, -0.71, 4.39], "O90": [-2.33, 4.97, 1.19], "O119": [-4.89, -4.18, -3.33], "Hf171": [5.37, 3.91, -3.59]}}, "run_times": ["r²SCAN relaxation in our DFT code (263 atoms): 108 s on 16 vCPUs (AMD EPYC).", "r²SCAN single point with a search for lower states in our DFT code, 4 runs (263 to 265 atoms): 173 to 204 s each on 32 vCPUs (AMD EPYC).", "sketches of the reaction's routes from a model of springs: 4 s on 2 vCPUs (AMD EPYC).", "searches for saddles and their ends with a learned potential, and not DFT (265 atoms): 63 s on one shared H100.", "r²SCAN single point in our DFT code, 2 runs (265 atoms): 84 to 111 s each on 16 vCPUs (Intel Xeon).", "r²SCAN relaxation of a reaction's end in our DFT code, 6 runs (265 atoms): 157 to 434 s each on 16 vCPUs (AMD EPYC, Intel Xeon).", "search of the reaction's routes with the learned potential PET-MAD (265 atoms): 967 s on 16 vCPUs (AMD EPYC).", "r²SCAN elastic band in our DFT code, 2 runs (265 atoms): 1,167 to 1,379 s each on 32 vCPUs (AMD EPYC).", "HSE06 relaxation in our DFT code (263 atoms): 42 s on one H200.", "HSE06 single point with a search for lower states in our DFT code (263 atoms): 1,211 s on 32 vCPUs (AMD EPYC).", "HSE06 relaxation of a reaction's end in our DFT code, 2 runs (265 atoms): 20 to 21 s each on one H200.", "HSE06 elastic band in our DFT code (265 atoms): 227 s on one H200.", "HSE06 single point with a search for lower states in our DFT code, 3 runs (265 atoms): 60 to 62 s each on one H200.", "HISS single point with a search for lower states in our DFT code, 3 runs (265 atoms): 77 to 81 s each on one H200.", "HISS single point with a search for lower states in our DFT code (263 atoms): 1,617 s on 32 vCPUs (AMD EPYC).", "RPBE single point with a search for lower states in our DFT code, 4 runs (263 to 265 atoms): 86 to 125 s each on 32 vCPUs (AMD EPYC, Intel Xeon).", "r²SCAN+rVV10 single point with a search for lower states in our DFT code, 4 runs (263 to 265 atoms): 109 to 150 s each on 32 vCPUs (AMD EPYC, Intel Xeon).", "r²SCAN displacements of hydrogen in our DFT code, 3 runs (265 atoms): 497 to 1,007 s each on 16 vCPUs (AMD EPYC, Intel Xeon)."]}